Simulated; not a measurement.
{"formula": "Ti4AuAlN2", "space_group": "P-6m2", "property": "orbital make-up of the electronic states", "method": {"name": "r²SCAN, with Löwdin's projections of the states", "program": "our DFT code", "known_error": "In our tests on 61 crystals, our DFT code and VASP agreed within 0.05 eV on a centre and 1 point on a share nine times in ten, but another choice of orbitals often changes a share by 10 to 60% of itself, and typically moves a centre by 0.1 eV, or by 0.3 for an early metal's d and 0.7 for a metal's p."}, "notes": ["Our DFT code projects the states on free atoms' orbitals, made orthogonal by Löwdin's method, and our own script averages over energy, so counts and shares are approximate.", "A shell's centre is the mean energy of the middle 80% of its filled states, over all its element's atoms, and its marks are the means around their 10% and 90% points. Its count includes its share of the bonds, so a formally empty shell has one too.", "What a shell has below the lowest energy that is counted, as in the 2s bands of N, O and F, is left out, so its count can be short.", "Energies are from the Fermi level, and states are counted down to −12 eV. A shell may have gaps between its marks, so its centre is a mean and needn't be a level. Weight in a distant band can pull a mark far out, and the centre too.", "Densities of states are of both spins, and are converged to about 5%, except beside narrow peaks and in dips. Those at the Fermi level are averaged over about 0.1 eV, so beside a steep edge they take in its tail.", "The rest of the states lies in shells that aren't named, such as most elements' outer s, or in no orbital, as between the atoms. Most metals' empty p shells aren't projected on, so their neighbours' counts and shares take in part of that weight.", "These states are calculated without spin–orbit coupling, which would split Au 5d."], "structure": {"cell": {"a": 2.998, "c": 13.56}, "sites": [["Ti", "2g", 0, 0, 0.3358], ["Ti", "2h", "1/3", "2/3", 0.1665], ["Au", "1a", 0, 0, 0], ["Al", "1d", "1/3", "2/3", 0.5], ["N", "2i", "2/3", "1/3", 0.2498]], "relaxed_in": "r²SCAN", "starting_structure": "a calculated one from the Open Quantum Materials Database"}, "values": {"filled_shells": {"Ti 3d": {"electrons_per_atom": 2.7, "centre_eV": -2.51, "lower_mark_eV": -6.1, "upper_mark_eV": -0.4}, "Au 5d": {"electrons_per_atom": 9.6, "centre_eV": -4.97, "lower_mark_eV": -6.3, "upper_mark_eV": -3.3}, "Al 3p": {"electrons_per_atom": 2.4, "centre_eV": -2.87, "lower_mark_eV": -6.6, "upper_mark_eV": -1.1}, "N 2p": {"electrons_per_atom": 4.1, "centre_eV": -5.56, "lower_mark_eV": -6.8, "upper_mark_eV": -4.6}}, "states_at_the_fermi_level_per_eV_per_atom": 0.49, "mean_states_per_eV_per_atom_in_ranges_from_the_fermi_level": {"−1.5 to 0 eV": 0.6, "−0.3 to 0 eV": 0.38, "0 to 0.3 eV": 0.43, "0 to 1.5 eV": 0.62}, "shares_at_the_fermi_level_percent": {"Ti 3d": 83, "Au 5d": 3, "Al 3p": 3, "N 2p": 2, "the rest": 8}, "states_at_the_fermi_level_per_eV_per_atom_of_its_element": {"Ti 3d": 0.82, "Au 5d": 0.13, "Al 3p": 0.13, "N 2p": 0.036}}, "ground_state": {"method": "r²SCAN", "program": "our DFT code", "energy_above_hull_meV_per_atom": 23, "magnetic_order": "none"}, "notes_on_the_results": {"notes": ["Within 1.5 eV of the Fermi level the density of states, per eV and atom and averaged over about 0.1 eV, is highest (0.91) at the upper end of that range. Within 1.5 eV of the Fermi level it is lowest (0.28) at −0.30 eV."]}, "run_times": {"this_property": ["Our DFT code, r²SCAN single point with density of states (8 atoms, 588 k-points, 3,125-point k-mesh for the density of states): 42 s on 4 vCPUs (AMD EPYC)."]}}